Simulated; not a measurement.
{"formula": "K2CoO3", "space_group": "Cmcm", "property": "Bader charges", "method": {"name": "r²SCAN+U (U = 2.3 eV on Co), with Bader's analysis of the density", "program": "our DFT code", "known_error": "In our tests on over 100 crystals, our DFT code's and VASP's mean charges of an element differed by 0.01 e in the median, and by about 0.3 e at most, in perchlorates, where our DFT code's match a calculation with all the electrons."}, "notes": ["Sites are numbered by element in the order of the structure's list, and are given only where an element's atoms differ by 0.05 e or more.", "A Bader charge is not an oxidation state: in a salt it's usually smaller, and in an alloy it also counts how the atoms share the space.", "Our own script averages the atoms' charges, and gives any maximum of the density on a bond between two like atoms of a non-metal or metalloid to those atoms.", "The remaining notes are on the crystal's structure and ground state.", "In our tests on oxides, the gap in r²SCAN with a U missed measured ones by 0.5 eV on average, and was about as often too wide as too narrow.", "r²SCAN+U can choose the wrong magnetic order, or give one to a crystal that really has none."], "caution": "The crystal's structure or ground state is in some doubt; see the notes after the results.", "values": {"mean_charges_e": {"K": 0.84, "Co": 1.62, "O": -1.1}, "charges_of_unlike_sites_e": {"O1": -1.14, "O2": -1.08}, "mean_basin_volumes_Å3": {"K": 18.2, "Co": 8.1, "O": 15.1}}, "structure": {"cell": {"a": 9.719, "b": 6.975, "c": 5.293}, "sites": [["K", "8g", 0.1607, 0.1539, 0.25], ["Co", "4c", 0, 0.5765, 0.25], ["O", "4c", 0, 0.8314, 0.25], ["O", "8e", 0.375, 0, 0]], "relaxed_in": "r²SCAN+U (U = 2.3 eV on Co)", "starting_structure": "a calculated one from the Alexandria database"}, "ground_state": {"method": "r²SCAN+U", "program": "our DFT code", "energy_above_hull_meV_per_atom": 33, "magnetic_order": "antiferromagnetic"}, "notes_on_the_results": {"notes": ["The remaining notes are on the crystal's structure and ground state.", "The crystal lies 33 meV per atom above another structure of this formula, one from Alexandria in space group Cmce."]}, "run_times": {"this_property": ["Our DFT code, r²SCAN+U single point with Bader charges (12 atoms, 240 k-points, spin-polarised): 35 s on 16 vCPUs (Intel Xeon)."]}}